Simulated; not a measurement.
{"material": "amorphous Si₄₅B₃₇N₁₈ at 2.664 g/cm³", "family": "covalent amorphous films", "design": {"base": "Si", "second": "N", "second_percent": 18, "third": "B", "third_percent": 37, "fourth": null, "fourth_percent": 0, "packing": 104}, "nominal_atomic_percent": {"B": 37.0, "N": 18.0, "Si": 45.0}, "method": "Learned potentials (NEPs) cooled 6 melts of about 100 atoms (starting temperature 3100 to 3400 K) at 6.8 to 30 K/ps, at the design's density. Of several coolings of each, the amorphous one of lowest energy was annealed by the learned potential PET-MAD. The amorphous ones were 6 from NEP89. r²SCAN+rVV10 then relaxed each glass's atoms at 0 K. Springs hindered gas molecules from forming while it was hot, and where there is Si they also hinder any O from bonding to C or H. The density is an input. So fast a quench leaves far more dangling bonds than a real film has, and the composition may really crystallise or unmix. VASP then calculated the cells in r²SCAN+rVV10 at one k-point, without spin. A cell counts as relaxed if no force is over 0.15 eV/Å. A learned potential proposes how the ions follow a strain or a field, and directions in which it slides are pinned. That can leave one cell's modulus a fifth too high. The moduli are Voigt's averages, an upper bound. Neighbours are counted within 0.4 Å of the sum of their covalent radii but not across four-membered rings, and their means are over the atoms other than hydrogen. The mean bond length averages each kind of bond's median, and leaves out bonds to hydrogen. The formation energy is from the elements' crystals and molecules, whose runs had their own cutoff and k-meshes, with no correction. The electrons' responses are plain r²SCAN's. The spectrum is of independent electrons on a finer mesh, with the empty bands raised by HSE06's shift. The index is at 633 nm, from ε∞ in a finite field, with that spectrum's dispersion. A defect's absorption can pull a cell's index below √ε∞.", "check_against_measurements": {"summary": "Against measurements on deposited films, at their measured densities, this method's mean error, and its root-mean-square error in a change, were: Young's modulus 15% high and 31% (9 cases, and 4 with no value); index 31% high and 76% (10 cases, and 7 with no value); dielectric constant κ 4% low and 23% (13 cases, and 1 with no value). Over amorphous materials of all sorts, they were 1% high and 2% for 50 bond lengths, and 1% high and 13% for 53 coordination numbers. The index did no better than predicting no change. No formation energy or thermal conductivity was compared.", "properties": {"Young's modulus": {"bar": "missed, with an error in a change of 31%, against a bar of 22% and 143% for predicting no change", "least_change_taken_as_resolved": "37%"}, "dielectric constant κ": {"bar": "missed, with an error in a change of 23%, against a bar of 15% and 40% for predicting no change", "least_change_taken_as_resolved": "27%"}, "mean bond length": {"bar": "missed, with an error in a change of 2.7% among films, against a bar of 2% and 22% for predicting no change", "least_change_taken_as_resolved": "4%"}, "mean coordination number": {"bar": "missed, with an error in a change of 13% (15% among films), against a bar of 10% and 69% for predicting no change", "least_change_taken_as_resolved": "17%"}}, "failed": {"refractive index": "an error in a change of 76%, against a bar of 3.5% and 18% for predicting no change"}}, "caution": "Some of these results are doubtful; see the notes after them.", "density_g_per_cm3": {"mean": 2.664, "standard_error": 0.0, "cells": 6}, "youngs_modulus_gpa": {"mean": 204.301, "standard_error": 3.749, "cells": 6}, "mean_coordination": {"mean": 4.327, "standard_error": 0.03, "cells": 6}, "mean_bond_length_angstrom": {"mean": 1.942, "standard_error": 0.003, "cells": 6}, "formation_energy_ev_per_atom": {"mean": -0.082, "standard_error": 0.003, "cells": 6}, "pressure_gpa": {"mean": 2.473, "standard_error": 0.365, "cells": 6}, "reuss_lower_bound_on_youngs_modulus_gpa": 199.068, "neighbours": {"B": {"B": {"number": 2.793, "median_distance_angstrom": 1.777}, "N": {"number": 0.477, "median_distance_angstrom": 1.46}, "Si": {"number": 1.712, "median_distance_angstrom": 2.036}}, "N": {"B": {"number": 0.981, "median_distance_angstrom": 1.46}, "Si": {"number": 2.148, "median_distance_angstrom": 1.753}}, "Si": {"B": {"number": 1.407, "median_distance_angstrom": 2.036}, "N": {"number": 0.859, "median_distance_angstrom": 1.753}, "Si": {"number": 2.0, "median_distance_angstrom": 2.354}}}, "notes_on_the_results": {"remarks": ["Cell 2 gave no response to a field. Its gap in r²SCAN is under 0.25 eV, which is too narrow for a finite field.", "Cell 3 gave no response to a field. Its ε∞ was very uneven or far too large, as a level in the gap can make it, and is left out.", "Cell 4 gave no response to a field. Its ε∞ was very uneven or far too large, as a level in the gap can make it, and is left out.", "Cell 1's response to a field is kept, but is doubtful. Its gap in r²SCAN is under 0.25 eV on the spectrum's finer mesh, and defect levels often inflate such a cell's ε∞, which here is 18.0.", "HSE06's highest filled and lowest empty levels at Γ, which may be a defect's, lie 0.54, 0.41, 0.68, 0.56 eV apart in the cells. It puts the six levels on each side of the gap 0.39 eV further apart, on average, than r²SCAN does."]}, "run_times": ["melt and quenches on learned NEPs in LAMMPS, and an anneal on PET-MAD-S 1.6, 6 runs (98 to 102 atoms): 4,528 to 6,436 s each on 4 vCPUs (AMD EPYC).", "r²SCAN+rVV10 relaxation in VASP, 6 runs (98 to 102 atoms): 361 to 1,093 s each on 16 vCPUs (AMD EPYC, Intel Xeon).", "r²SCAN response to a field in VASP, 3 runs (98 to 102 atoms): 1,039 to 2,110 s each on 16 vCPUs (AMD EPYC, Intel Xeon).", "r²SCAN+rVV10 force constants in VASP, 3 runs (98 to 102 atoms): 548 to 569 s each on 16 vCPUs (AMD EPYC).", "r²SCAN+rVV10 elastic constants in VASP, 6 runs (98 to 102 atoms): 591 to 1,033 s each on 16 vCPUs (AMD EPYC, Intel Xeon).", "HSE06 levels in VASP, 4 runs (98 to 102 atoms): 70 to 97 s each on 16 vCPUs (AMD EPYC, Intel Xeon).", "r²SCAN optical spectrum in VASP, 4 runs (98 to 102 atoms): 279 to 432 s each on 16 vCPUs (AMD EPYC).", "r²SCAN response to a field in VASP, with no result: 65 s on 16 vCPUs (AMD EPYC)."]}